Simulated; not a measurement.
{"formula": "Rb2GaAs2", "space_group": "P2_1/c", "property": "electric field gradients and quadrupole couplings", "method": {"name": "r²SCAN+rVV10", "program": "dft", "known_error": "In our tests on 74 crystals, 83 quadrupole couplings of various elements lay typically 10% from the measured ones, and within 25% four times in five, though small ones can be far off."}, "notes": ["The gradients are for atoms at rest. Vzz is the tensor's principal value of largest size. A coupling is the size of eQVzz/h, for the isotope's tabulated quadrupole moment Q (Stone, IAEA, INDC(NDS)-0833, 2021). A site's number counts its element's sites in the structure's order.", "The remaining notes are on the crystal's structure and ground state.", "The gap in r²SCAN+rVV10 is typically 20 to 30% too narrow, by our tests."], "caution": "Some of these results are doubtful; see the notes after them.", "structure": {"cell": {"a": 8.946, "b": 14.69, "c": 11.629, "beta": 118.32}, "sites": [["Rb", "4e", 0.0005, 0.1139, 0.4322], ["Rb", "4e", 0.0817, 0.1349, 0.9049], ["Rb", "4e", 0.2837, 0.6098, 0.4728], ["Rb", "4e", 0.475, 0.6282, 0.9613], ["Ga", "4e", 0.3626, 0.2136, 0.7466], ["Ga", "4e", 0.4995, 0.5607, 0.2586], ["As", "4e", 0.1281, 0.1954, 0.2149], ["As", "4e", 0.2253, 0.0388, 0.2211], ["As", "4e", 0.3005, 0.0536, 0.7456], ["As", "4e", 0.3864, 0.7126, 0.2264]], "relaxed_in": "r²SCAN+rVV10", "starting_structure": "a measured one from the Crystallography Open Database"}, "values": {"sites": {"Rb1": {"Vzz_1e21_V_per_m2": -3.67, "asymmetry": 0.59, "isotope": "87Rb", "quadrupole_coupling_size_MHz": 11.9, "highest_NQR_line_MHz": 6.26}, "Rb2": {"Vzz_1e21_V_per_m2": 3.64, "asymmetry": 1.0, "isotope": "87Rb", "quadrupole_coupling_size_MHz": 11.7, "highest_NQR_line_MHz": 6.78}, "Rb3": {"Vzz_1e21_V_per_m2": 2.58, "asymmetry": 0.86, "isotope": "87Rb", "quadrupole_coupling_size_MHz": 8.32, "highest_NQR_line_MHz": 4.64}, "Rb4": {"Vzz_1e21_V_per_m2": -4.15, "asymmetry": 0.82, "isotope": "87Rb", "quadrupole_coupling_size_MHz": 13.4, "highest_NQR_line_MHz": 7.41}, "Ga1": {"Vzz_1e21_V_per_m2": 14.0, "asymmetry": 0.11, "isotope": "69Ga", "quadrupole_coupling_size_MHz": 57.7, "highest_NQR_line_MHz": 28.9}, "Ga2": {"Vzz_1e21_V_per_m2": 13.8, "asymmetry": 0.12, "isotope": "69Ga", "quadrupole_coupling_size_MHz": 57.1, "highest_NQR_line_MHz": 28.6}, "As1": {"Vzz_1e21_V_per_m2": 21.7, "asymmetry": 0.45, "Vzz_axis": "towards a neighbouring As", "isotope": "75As", "quadrupole_coupling_size_MHz": 163, "highest_NQR_line_MHz": 84.3}, "As2": {"Vzz_1e21_V_per_m2": 20.2, "asymmetry": 0.72, "Vzz_axis": "at 63° to its shortest bond (to Ga)", "isotope": "75As", "quadrupole_coupling_size_MHz": 152, "highest_NQR_line_MHz": 82.3}, "As3": {"Vzz_1e21_V_per_m2": 11.6, "asymmetry": 0.64, "Vzz_axis": "at 31° to its shortest bond (to Ga)", "isotope": "75As", "quadrupole_coupling_size_MHz": 87.4, "highest_NQR_line_MHz": 46.6}, "As4": {"Vzz_1e21_V_per_m2": 6.82, "asymmetry": 0.98, "isotope": "75As", "quadrupole_coupling_size_MHz": 51.3, "highest_NQR_line_MHz": 29.5}}}, "ground_state": {"method": "r²SCAN+rVV10", "program": "dft", "energy_above_hull_meV_per_atom": 0, "magnetic_order": "none"}, "notes_on_the_results": {"notes": ["By Löwdin's projections, As1's p orbital along the axis of Vzz holds 0.99 electrons, and the two across it 1.47 each on average; As2's p orbital along the axis of Vzz holds 1.00 electrons, and the two across it 1.47 each on average; As3's p orbital along the axis of Vzz holds 1.13 electrons, and the two across it 1.49 each on average. These counts move charge from anions to cations, so they compare only between sites with like neighbours, and to about 0.03 electron. In our tests such counts followed large changes of a gradient, but not always those of about 10%.", "Where the asymmetry is near 1, Vzz's sign and axis say little."]}, "run_times": {"this_property": ["r²SCAN+rVV10 single point with electric field gradients (40 atoms, 40 k-points): 52 s on 16 vCPUs (AMD EPYC).", "r²SCAN+rVV10 single point (40 atoms, 40 k-points): 63 s on 16 vCPUs (AMD EPYC).", "Together these used 31 vCPU-minutes."]}}